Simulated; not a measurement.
{"formula": "SrNiGe", "space_group": "Pnma", "property": "electric field gradients and quadrupole couplings", "method": {"name": "r²SCAN", "program": "our DFT code", "known_error": "In our tests on 74 crystals, 83 quadrupole couplings of various elements lay typically 10% from the measured ones, and within 25% four times in five, though small ones can be far off."}, "notes": ["The gradients are for atoms at rest. Vzz is the tensor's principal value of largest size. A coupling is the size of eQVzz/h, for the isotope's tabulated quadrupole moment Q (Stone, IAEA, INDC(NDS)-0833, 2021).", "The gradient at Ni is less sure than the known error says. In our repeats of gradients over 0.3 × 10²¹ V/m² that passed our other checks, our DFT code's and VASP's sizes differed by over a quarter at 17 of 48 sites of Ni and 12 of 44 of Ir, against 4% of all others."], "caution": "Some of these results are doubtful; see the notes after them.", "values": {"sites": {"Sr": {"Vzz_1e21_V_per_m2": -4.05, "asymmetry": 0.58, "isotope": "87Sr", "quadrupole_coupling_size_MHz": 29.8, "highest_NQR_line_MHz": 4.84}, "Ni": {"Vzz_1e21_V_per_m2": -2.91, "asymmetry": 0.57, "isotope": "61Ni", "quadrupole_coupling_size_MHz": 11.4, "highest_NQR_line_MHz": 6.0}, "Ge": {"Vzz_1e21_V_per_m2": -11.6, "asymmetry": 0.87, "Vzz_axis": "along b", "isotope": "73Ge", "quadrupole_coupling_size_MHz": 54.8, "highest_NQR_line_MHz": 8.55}}}, "structure": {"cell": {"a": 5.72, "b": 4.142, "c": 11.416}, "sites": [["Sr", "4c", 0.1199, 0.25, 0.1443], ["Ni", "4c", 0.0992, 0.25, 0.4563], ["Ge", "4c", 0.3656, 0.25, 0.8733]], "relaxed_in": "r²SCAN", "starting_structure": "a measured one from the Crystallography Open Database"}, "ground_state": {"method": "r²SCAN", "program": "our DFT code", "energy_above_hull_meV_per_atom": 0, "magnetic_order": "none"}, "notes_on_the_results": {"notes": ["By Löwdin's projections, Ge's p orbital along the axis of Vzz holds 1.15 electrons, and the two across it 1.03 each on average. These counts move charge from anions to cations, so they compare only between sites with like neighbours, and to about 0.03 electron. In our tests an imbalance of under 0.2 electron followed the gradient poorly.", "At Sr and Ni, a coarser mesh of k-points may change the gradient by up to a quarter, or by 0.04 × 10²¹ V/m² where it is small.", "Where the asymmetry is near 1, Vzz's sign and axis say little."]}, "run_times": {"this_property": ["Our DFT code, r²SCAN single point with electric field gradients, 2 runs (12 atoms): 11 s (324 k-points) and 16 s (704 k-points) on 16 vCPUs (AMD EPYC).", "Our DFT code, r²SCAN single point (12 atoms, 324 k-points): 16 s on 16 vCPUs (AMD EPYC).", "Together these used 11 vCPU-minutes."]}}